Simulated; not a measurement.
{"formula": "Nb2Pd3Se8", "space_group": "Pbam", "property": "electronic permittivity and Born charges", "method": {"name": "HSE06 perturbation theory, with the ions held, on the structure from r²SCAN", "program": "dft", "known_error": "In our tests of HSE06 on 19 crystals without moments, the electronic permittivity was typically 2% from the measured one, and at worst 35% too low."}, "notes": ["The structure's stability wasn't tested in HSE06."], "caution": "Some of these results are doubtful; see the notes after them.", "values": {"electronic_permittivity": null, "refractive_index": null, "principal_refractive_indices": null, "birefringence": null, "reflectance_below_the_gap": null, "electronic_polarisability_Å3_per_formula_unit": null, "electronic_permittivity_tensor": null, "born_charges_e": null}, "structure": {"cell": {"a": 11.029, "b": 15.384, "c": 3.592}, "sites": [["Pd", "2a", 0, 0, 0], ["Pd", "4g", 0.1398, 0.2776, 0], ["Nb", "4h", 0.2, 0.8776, 0.5], ["Se", "4g", 0.0316, 0.8427, 0], ["Se", "4g", 0.2227, 0.0011, 0], ["Se", "4h", 0.0672, 0.3756, 0.5], ["Se", "4h", 0.2341, 0.7131, 0.5]], "relaxed_in": "r²SCAN", "starting_structure": "a calculated one from the Materials Project"}, "ground_state": {"method": "r²SCAN", "program": "dft", "energy_above_hull_meV_per_atom": 0, "magnetic_order": "none"}, "notes_on_the_results": {"notes": ["Those differ slightly, which adds to the error of any difference between the runs, and can by itself fail a check.", "The numbers that follow are only as calculated, and are too unsure to count as results. The response to a field didn't converge with the k-points of our usual mesh, and no finer one was run.", "Electronic permittivity ε∞, with the ions held: 9.84 along a, 10.03 along b and 13.27 along c, with a mean of 11.05. Well below the gap and above the vibrations, the mean gives a refractive index of 3.324, and the birefringence is 0.505.", "Born charges in e, as means over directions, with their range over an element's sites: Pd −0.86 to +0.21, Nb +3.00, Se −0.89 to −0.47.", "Where the gap without exact exchange is narrow or closed, as it is here, HSE06's electronic permittivity can be far off.", "The remaining notes are on the crystal's structure and ground state.", "At its size, the gap in r²SCAN is typically 20 to 40% too narrow, by our tests, and can be under half the real one."]}, "run_times": {"this_property": ["HSE06 single point (26 atoms, 12 k-points): 50 s on 16 vCPUs (Intel Xeon).", "HSE06 DFPT permittivity and Born charges with their ground state (26 atoms, 12 k-points): 71 min on 32 vCPUs (Intel Xeon).", "r²SCAN DFPT permittivity and Born charges with their ground state (26 atoms, 12 k-points): 7.5 min on 16 vCPUs (Intel Xeon).", "r²SCAN DFPT permittivity and Born charges with their ground state (26 atoms, 72 k-points, further k-points of its own for the field's response): 2.7 min on 16 vCPUs (AMD EPYC).", "Together these used 41 vCPU-hours."]}}